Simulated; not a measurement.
{"formula": "AgIn5S8", "space_group": "C2", "property": "effective masses", "method": {"name": "r²SCAN+rVV10 without spin–orbit coupling or phonons, as the bare bands' conductivity masses, averaged over each edge's carriers at 300 K", "program": "The DFT code and BoltzTraP2 26.3.1"}, "notes": ["A carrier's mass is the harmonic mean over directions.", "The distance to the next band is the least at one k-point, among the states within 0.1 eV of the edge.", "The remaining notes are on the crystal's structure and ground state.", "r²SCAN+rVV10 puts Cu's and Ag's filled d levels too high, so such a compound's gap is typically 0.6 to 1.1 eV too narrow, and can close."], "caution": "Some of these results are doubtful; see the notes after them.", "values": {"electron_mass_mₑ": 0.21, "electron_masses_by_direction_mₑ": {"at 6° from the normal to the ab plane": 0.2, "at 6° from a": 0.21, "along b": 0.23}, "electron_density_of_states_mass_mₑ": 0.21, "effective_density_of_conduction_states_at_300_K_per_cm3": 2.3e+18, "conduction_bottom_at": "Γ", "distance_to_the_next_conduction_band_eV": 1.19, "hole_mass_mₑ": 1.1, "hole_masses_by_direction_mₑ": {"at 12° from [101]": 0.79, "at 12° from [10−1]": 1.2, "along b": 1.8}, "hole_density_of_states_mass_mₑ": 1.3, "effective_density_of_valence_states_at_300_K_per_cm3": 3.5e+19, "valence_top_at": "Γ", "distance_to_the_next_valence_band_eV": 0.07}, "measured": ["Measured on AgIn5S8 (alloy, Fd-3m): electron mass 0.2 m_e (fit to temperature-dependent Hall data)."], "structure": {"cell": {"a": 7.953, "b": 11.136, "c": 7.97, "beta": 90.45}, "sites": [["Ag", "2a", 0, 0, 0], ["In", "2a", 0, 0.4814, 0], ["In", "2b", 0, 0.0067, 0.5], ["In", "2b", 0, 0.4903, 0.5], ["In", "4c", 0.2383, 0.2426, 0.2394], ["S", "4c", 0.0086, 0.6235, 0.2487], ["S", "4c", 0.0263, 0.134, 0.7463], ["S", "4c", 0.244, 0.8627, 0.4899], ["S", "4c", 0.2481, 0.858, 0.0194]], "relaxed_in": "r²SCAN+rVV10", "starting_structure": "a guess, made by putting other elements into another crystal's structure, and relaxing or resizing it with learned potentials"}, "ground_state": {"method": "r²SCAN+rVV10", "program": "dft", "energy_above_hull_meV_per_atom": 64, "magnetic_order": "none"}, "notes_on_the_results": {"notes": ["The gap of these bands, 0.96 eV, is well under HSE06's with spin–orbit coupling, 1.60, so a light band's mass is probably too light.", "The remaining notes are on the crystal's structure and ground state.", "The crystal lies 64 meV per atom above another structure of this formula, one from the Materials Project in space group F-43m."], "on_the_method": {"known_error": "These bands' gap is far from HSE06's, which our tests don't cover, and a light band's mass can then be off by a factor of two or more."}}, "run_times": {"this_property": ["r²SCAN+rVV10 single point with band energies, 6 runs (14 atoms, 60 k-points): from 13 s (bands at 44 k-points) to 37 s (bands at 320 k-points) on 16 vCPUs (AMD EPYC), summing to 2.8 min.", "BoltzTraP2, band interpolation and Boltzmann transport (14 atoms, 4 bands, 697 irreducible k-points): 17 s on 4 vCPUs (AMD EPYC).", "Together these used 46 vCPU-minutes."]}}